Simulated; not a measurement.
{"formula": "BaO", "space_group": "P6_3/mmc", "property": "effective masses", "method": {"name": "r²SCAN+rVV10 without spin–orbit coupling or phonons, as the bare bands' conductivity masses, averaged over each edge's carriers at 300 K", "program": "The DFT code and BoltzTraP2 26.3.1", "known_error": "In our tests against HSE06 with spin–orbit coupling, r²SCAN's mean masses were 8% off for the electrons of 12 semiconductors and 13% off for the holes of nine, which were mostly too light."}, "notes": ["A carrier's mass is the harmonic mean over directions.", "The distance to the next band is the least at one k-point, among the states within 0.1 eV of the edge.", "The remaining notes are on the crystal's structure and ground state.", "A crystal with this formula and space group has been made, but this one began from another, predicted structure, and needn't have the same arrangement of atoms.", "The gap in r²SCAN+rVV10 is typically 20 to 30% too narrow, by our tests."], "caution": "Some of these results are doubtful; see the notes after them.", "structure": {"cell": {"a": 4.519, "c": 5.553}, "sites": [["Ba", "2c", "1/3", "2/3", 0.25], ["O", "2d", "1/3", "2/3", 0.75]], "relaxed_in": "r²SCAN+rVV10", "starting_structure": "a calculated one from the Alexandria database"}, "values": {"electron_mass_mₑ": 0.42, "electron_masses_by_direction_mₑ": {"in the ab plane": 0.37, "along c": 0.58}, "electron_density_of_states_mass_mₑ": 0.43, "effective_density_of_conduction_states_at_300_K_per_cm3": 7e+18, "conduction_bottom_at": "Γ", "distance_to_the_next_conduction_band_eV": 2.6, "hole_mass_mₑ": 1.4, "hole_masses_by_direction_mₑ": {"in the ab plane": 1.7, "along c": 1.1}, "hole_density_of_states_mass_mₑ": 3.6, "effective_density_of_valence_states_at_300_K_per_cm3": 1.7e+20, "valence_top_at": "Γ", "distance_to_the_next_valence_band_eV": 0.18}, "measured": ["Measured on BaO (phase not stated): electron mass 0.86 m_e (500 to 700 K, polaron, Hall mobility).", "Measured on BaO (phase not stated): electron mass 0.59 m_e (600 K, Hall mobility)."], "ground_state": {"method": "r²SCAN+rVV10", "program": "dft", "energy_above_hull_meV_per_atom": 69, "magnetic_order": "none"}, "notes_on_the_results": {"notes": ["With spin–orbit coupling the valence top is at K, so the holes' masses may differ from these.", "The remaining notes are on the crystal's structure and ground state.", "The crystal lies 69 meV per atom above another structure of this formula, a measured one (COD 9008599) in space group Fm-3m."]}, "run_times": {"this_property": ["r²SCAN+rVV10 single point with band energies, 5 runs (4 atoms, 100 k-points): from 6 s (bands at 161 k-points) to 11 s (bands at 320 k-points) on 4 vCPUs (AMD EPYC), summing to 41 s.", "BoltzTraP2, band interpolation and Boltzmann transport (4 atoms, 5 bands, 364 irreducible k-points): 8 s on 4 vCPUs (Intel Xeon).", "Together these used 3.3 vCPU-minutes."]}}